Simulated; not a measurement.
{"formula": "Cu3MgFe4O12", "space_group": "Im-3", "property": "plasma frequency and Fermi velocity", "method": {"name": "r²SCAN+U (U = 3 eV on Cu and 2.5 eV on Fe)", "program": "The DFT code and BoltzTraP2 26.3.1", "known_error": "In our tests on 28 metals, its plasma frequencies missed the measured ones by 13% in the median and were mostly too high, most of all in the magnets Fe and FeSn, at 1.7 and 2.6 times the measured."}, "notes": ["BoltzTraP2 interpolated the bands from 499 irreducible k-points. The sums over the Fermi surface are at 300 K, without spin–orbit coupling, averaged over magnetic domains. The plasma frequency is Drude's, unscreened. All electrons are taken to have one mean free path λ, which isn't calculated. Correlations that make electrons heavier are left out.", "These figures depend on the U, and this method can leave a real Mott insulator metallic.", "These are the figures of the magnetic order that is given, and can change much with that order.", "The remaining notes are on the crystal's structure and ground state.", "r²SCAN+U can choose the wrong magnetic order, or give one to a crystal that really has none."], "caution": "Some of these results are doubtful; see the notes after them.", "values": {"plasma_frequency_eV": 1.01, "rms_fermi_velocity_1e5_m_per_s": 2.22, "resistivity_times_mean_free_path_1e-16_ohm_m2": 109, "spin_polarisation_of_current_percent": 100}, "structure": {"cell": {"a": 7.309}, "sites": [["Cu", "6b", 0, 0.5, 0.5], ["Mg", "2a", 0, 0, 0], ["Fe", "8c", 0.25, 0.25, 0.25], ["O", "24g", 0, 0.168, 0.3096]], "relaxed_in": "r²SCAN+U (U = 3 eV on Cu and 2.5 eV on Fe)", "starting_structure": "a calculated one from the Alexandria database"}, "ground_state": {"method": "r²SCAN+U", "program": "dft", "energy_above_hull_meV_per_atom": 140, "magnetic_order": "ferrimagnetic"}, "notes_on_the_results": {"notes": ["The mean plasma frequency is 1.01 eV for the majority spin and 0.00 eV for the minority spin, which add in squares. In these sums the two spins have 0.08 and 0.00 states per eV and atom. With one relaxation time, the current's spin polarisation is 100%, in favour of the majority spin.", "In this method it has few carriers, whose number rests on a slight overlap of the bands, so these figures are only rough.", "The remaining notes are on the crystal's structure and ground state.", "In its magnetic order, a distortion strains the crystal by up to 0.4% and shifts atoms by up to 0.03 Å, which is averaged out in the structure that is given.", "The crystal comes out as a metal with its U, which suits insulators: a U favours moments, and an order of charges or orbitals that would open a gap can be missed."]}, "run_times": {"this_property": ["r²SCAN+U single point with band energies, 6 runs (20 atoms, 8×8×8 k-mesh, spin-polarised): from 24 s (bands at 69 k-points) to 72 s (bands at 250 k-points) on 16 vCPUs, summing to 5.0 min.", "BoltzTraP2, band interpolation and Boltzmann transport, 3 runs (20 atoms, 8 bands): from 4 s (69 irreducible k-points) to 4 s (499 irreducible k-points) on 4 vCPUs (AMD EPYC), summing to 12 s.", "Together these used 81 vCPU-minutes."]}}